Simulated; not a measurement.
{"title": "First ligand exchange, on α-cristobalite SiO₂(101) with 4.9 NH₂ per nm²: WF₆ binds at N–H and loses F as HF", "sort": "first ligand exchange", "process": "Steps of this sort occur in a precursor's half-cycle of atomic layer deposition. These molecules and this surface are one of many combinations that were calculated for comparison, and need not be a working process.", "equation": "N–H* + WF₆ → N–WF₅* + HF", "notation": "A star marks what is bound to the surface.", "surface": "α-cristobalite SiO₂(101) with 4.9 NH₂ per nm²", "molecules": ["WF₆, tungsten hexafluoride", "HF, hydrogen fluoride"], "series": [{"series": "on several surfaces: WF₆ binds at X–H and loses F as HF", "what_changes": "the surface", "here": "α-cristobalite SiO₂(101) with 4.9 NH₂ per nm²"}], "method": {"slab": "The slab was cut from the bulk crystal, with two sheets of tetrahedra. Its lowest layers are held at the bulk's places, and their cut bonds are capped with H. Its top was annealed with the learned potential PET-MAD-S 1.6, and r²SCAN+rVV10 then chose among several forms. The cell has r²SCAN+rVV10's own lattice constants. Its top sheet keeps the crystal's tilts. In r²SCAN+rVV10 another pattern of tilts is lower, by 9 meV for each NH₂. For this record DFT relaxed all but the 40 held atoms of the slab's 120 (Si₃₂N₈H₂₄O₅₆), in a periodic cell of 12.86 by 12.86 Å at 99° (1.63 nm²) that is 25 Å high. Any DFT that went into making the slab beforehand, as for its lattice constants, was done in our DFT code, another plane-wave PAW code.", "dft": "Plane-wave PAW DFT in VASP 6.6.1, with a cutoff of 500 eV, the Γ point alone, Gaussian smearing of 0.01 eV and a dipole correction. Each gas is one molecule in a box, at the same cutoff. The PAW datasets are VASP's F_GW_new, H_GW, N_GW_new, O_GW_new, Si and W_sv_GW, whose projectors are applied in real space on slabs. Structures were converged on r²SCAN+rVV10's own forces, to 0.03 eV/Å unless a doubt says otherwise, by our optimiser, in which a learned potential only chooses the next point. Each energy is then a single point from a fresh start, with its total moment held at a whole number. Where a closed shell on a slab had orbitals that polarise easily, or a narrow gap, a start with opposed moments was tried too, and a triplet if that won, if the gap was narrow or, in r²SCAN+rVV10, if one atom had filled and empty levels close together. A molecule with a small gap was tried at other total moments. Other methods began from r²SCAN+rVV10's moments, and on a slab kept an open shell's total. The lowest state is given, and that search can miss a lower one. The values in HSE06-D3(BJ), rev-vdW-DF2 and RPBE are such single points on r²SCAN+rVV10's structures, and not those methods' own minima or saddles. RPBE has no dispersion term, so can put a state that dispersion binds, as it does a large adsorbed molecule, far too high. Short launches in RPBE start each run, seed its spins, and print the charges of r²SCAN+rVV10's orbitals, which they then hold still. Their energies and forces, of which VASP can warn, aren't used.", "search": "Paths were searched with the potential PET-MAD (PET-MAD-S 1.6, learned from r²SCAN without spin), with D3(BJ) added. From 20 choices of reacting atoms it relaxed 286 poses with the bonds half made, tried to climb from 39 of them to saddles, and drove the bonds from 20 other starts, and found 39 paths, repeats included. The choices were of these sorts: at an NH₂ bonded to one Si, with that group's own hydrogen; at an NH₂ bonded to one Si, with the proton brought to an NH₂ bonded to one Si; at an NH₂ bonded to one Si, with that group's own hydrogen, from a start that also touches an NH₂ bonded to one Si. A second learned potential made 192 further searches for saddles and relaxed 200 poses of the adsorbed gas. 5 of the lowest paths were then tried in DFT. The record gives one that runs downhill from the gas if there is one, and otherwise the lowest, preferring those without side reactions. Each saddle has a negative curvature in DFT, and was followed down on both sides. A lower path, or another reaction altogether, may exist. Any barrier between the gas and the path's start wasn't searched for in DFT.", "clusters": "A value “on a cluster” is the slab's in HSE06-D3(BJ), plus the named method's less HSE06-D3(BJ)'s on H10F6N2Si2W, which is cut from each structure around the reacting atoms, with H on its 6 cut bonds. A gas is its own cluster. Those runs are PySCF's, all-electron and scalar-relativistic (X2C), with density fitting and no counterpoise correction. The functionals are in x2c-TZVPPall with added diffuse functions, and the VV10 and rVV10 terms are evaluated on densities that were converged without them. Whatever the cluster leaves out, such as most of a molecule's binding by dispersion, stays the hybrid's. As a test of the cut, the change from r²SCAN+rVV10 to HSE06-D3(BJ) in the barrier differs by 0.00 eV between cluster and slab, or 0% of that value. In six other cases, ωB97M-V's values on a cluster lay a mean 0.07 eV (6%) from its values on the whole slab in our DFT code, mostly binding more, and 0.19 eV (25%) for one adsorption.", "zero_point_terms": "They are harmonic, from the vibrations of 15 atoms at and around the reacting bonds, with all the others held. Each is for r²SCAN+rVV10's own states, and needn't suit a method whose value is between others. DFT's are from central differences of 0.03 Å, which soften the turning of an X–H, so that a free H₂'s or HF's reads up to about 200i cm⁻¹. "}, "known_errors": ["This sort of step missed our check against measurements. Against 4 measured apparent activation energies, of silanes with silica's OH and of water with Al–CH₃, with zero-point terms added, r²SCAN+rVV10 was off by 0.27 eV on average (31% of their mean size), and too low in 2. On the same structures the error was 0.26 eV (30%) in HSE06-D3(BJ), 0.28 eV (33%) in rev-vdW-DF2, 0.48 eV (56%) in RPBE. Of 5 differences over 0.3 eV between those cases, r²SCAN+rVV10 had the right sign in 3, and was off by 0.45 eV (55%) on average. One reference was measured in supercritical CO₂, and one is our slope through two measured rates. No barrier of a metal precursor, or on a nitride, was checked. As a rough test of energies, one molecule's ligand exchanges in r²SCAN+rVV10 released this share of a whole cycle's measured heat, which includes the film's condensation: 72% for Al₂O₃. These checks, and any counts of repeated searches, are from calculations in our DFT code, another code. On our DFT code's structures for 81 cases, VASP's barriers and energies differed from that code's by a mean 0.016 eV in r²SCAN+rVV10 (1.4% of their mean size), by 0.009 eV or less in HSE06-D3(BJ) and RPBE (under 1%), and by 0.031 eV in rev-vdW-DF2 (3%). In the 38 quickest of 64 cases that were repeated whole, r²SCAN+rVV10's values differed by a median 0.013 eV (1%). But three of those searches ended with another path or site, and had values up to fourfold, or 1.5 eV, apart.", "In 97 random steps of this kind, searched with one potential, a second search with twice the tries found a path more than 0.1 eV lower, or one with no barrier, in 16, where barriers averaged 0.9 eV. Three slower ones hadn't ended, and neither search can find a mechanism that wasn't among its routes.", "In our DFT code, a finer k-mesh moved barriers and reaction energies by under 0.01 eV on average (under 1%), and by 0.17 eV at most.", "Energies are electronic ones, extrapolated to no smearing, with no zero-point, thermal or entropy terms and no spin–orbit coupling. They hold for this slab and coverage, and the slab's size wasn't varied for this case."], "reacting_bonds": {"site_and_mechanism": "at an NH₂ bonded to one Si, with the proton brought to an NH₂ bonded to one Si", "bonds_to_form": ["W121–N99"], "bonds_to_break": ["N99–H107", "W121–F122"], "pairs_that_the_search_drew_together": ["H107–F122", "H107–N111"]}, "outcome": "Two saddles were found on the path. The path's largest rise is from the adsorbed complex to the products apart.", "values": [{"quantity": "barrier", "definition": "The energy of saddle 1 less that of the adsorbed complex. It's the path's largest rise from a minimum to a later saddle. The path itself starts 0.16 eV above the latter, and no barrier between those two was calculated.", "eV": {"r²SCAN+rVV10": 0.68, "HSE06-D3(BJ)": 0.74, "rev-vdW-DF2": 0.65, "RPBE": 0.87, "ωB97M-V on a cluster": 0.84}, "agreement": "The slab's 3 methods with dispersion span 0.09 eV, or 13% of r²SCAN+rVV10's value.", "zero_point_term_to_add_eV": {"r²SCAN+rVV10": -0.11}}, {"quantity": "saddle's energy from the gas", "definition": "The energy of saddle 1 less that of the reactants apart. It's negative where the saddle lies below the gas's level.", "eV": {"r²SCAN+rVV10": -0.25, "HSE06-D3(BJ)": -0.14, "rev-vdW-DF2": -0.05, "RPBE": 1.08, "ωB97M-V on a cluster": -0.08}, "agreement": "The slab's 3 methods with dispersion agree on the sign, and span 0.20 eV, or 80% of r²SCAN+rVV10's value. RPBE, without dispersion, has the opposite sign to r²SCAN+rVV10.", "zero_point_term_to_add_eV": {"r²SCAN+rVV10": -0.01}}, {"quantity": "reverse barrier", "definition": "The energy of saddle 1 less that of intermediate 2. It's the largest such rise on the way back from the path's end. In RPBE, another of the path's saddles or minima gives a larger value, which is the one given.", "eV": {"r²SCAN+rVV10": 0.47, "HSE06-D3(BJ)": 0.53, "rev-vdW-DF2": 0.43, "RPBE": 0.78, "ωB97M-V on a cluster": 0.58}, "agreement": "The slab's 3 methods with dispersion span 0.10 eV, or 21% of r²SCAN+rVV10's value.", "zero_point_term_to_add_eV": {"r²SCAN+rVV10": -0.11}}, {"quantity": "largest rise", "definition": "Each method's own largest rise from one state to a later one, between the reactants and the products, among the states that it calculated. In r²SCAN+rVV10 it's from the adsorbed complex to the products apart.", "eV": {"r²SCAN+rVV10": 1.24, "HSE06-D3(BJ)": 0.96, "rev-vdW-DF2": 1.04, "RPBE": 1.08, "ωB97M-V on a cluster": 1.08}, "agreement": "The slab's 3 methods with dispersion span 0.28 eV, or 23% of r²SCAN+rVV10's value.", "zero_point_term_to_add_eV": {"r²SCAN+rVV10": -0.22}}, {"quantity": "adsorption energy", "definition": "The energy of the adsorbed complex less that of the reactants apart. It's negative where the gas binds, before it reacts. Only places near the reacting sites were searched.", "eV": {"r²SCAN+rVV10": -0.93, "HSE06-D3(BJ)": -0.88, "rev-vdW-DF2": -0.71, "RPBE": 0.21, "ωB97M-V on a cluster": -0.92}, "agreement": "The slab's 3 methods with dispersion agree on the sign, and span 0.22 eV, or 24% of r²SCAN+rVV10's value. RPBE, without dispersion, has the opposite sign to r²SCAN+rVV10.", "zero_point_term_to_add_eV": {"r²SCAN+rVV10": 0.1}}, {"quantity": "reaction energy", "definition": "The energy of the products apart less that of the reactants apart. It's negative where the step releases energy. The surface after was relaxed from this path's end, and may not be in its lowest form.", "eV": {"r²SCAN+rVV10": 0.31, "HSE06-D3(BJ)": 0.07, "rev-vdW-DF2": 0.33, "RPBE": 0.71, "ωB97M-V on a cluster": 0.16}, "agreement": "The slab's 3 methods with dispersion agree on the sign, and span 0.26 eV, or 84% of r²SCAN+rVV10's value. RPBE, without dispersion, has the same sign as r²SCAN+rVV10.", "zero_point_term_to_add_eV": {"r²SCAN+rVV10": -0.12}}, {"quantity": "reaction energy to the lowest product found", "definition": "The same equation's energy, to the lowest product of a separate search over sites and conformers, which a learned potential proposed and DFT relaxed. No path to that product was calculated. This case's series take this value. Its route or site, before it relaxed: at an NH₂ bonded to one Si, with the proton brought to an NH₂ bonded to one Si. In it N99 is bonded to H103, Si75 and W121; N112 is bonded to H120, H116 and Si84; W121 is bonded to F124, F127, F125, F126, F123 and N99.", "eV": {"r²SCAN+rVV10": 0.17, "HSE06-D3(BJ)": -0.05, "rev-vdW-DF2": 0.18, "RPBE": 0.65}, "agreement": "The slab's 3 methods with dispersion disagree on the sign, and span 0.23 eV, or 135% of r²SCAN+rVV10's value. RPBE, without dispersion, has the same sign as r²SCAN+rVV10."}, {"quantity": "reaction energy before anything leaves", "definition": "The energy of the path's end less that of the reactants apart.", "eV": {"r²SCAN+rVV10": -0.49, "HSE06-D3(BJ)": -0.63, "rev-vdW-DF2": -0.4, "RPBE": 0.31, "ωB97M-V on a cluster": -0.49}, "agreement": "The slab's 3 methods with dispersion agree on the sign, and span 0.23 eV, or 47% of r²SCAN+rVV10's value. RPBE, without dispersion, has the opposite sign to r²SCAN+rVV10.", "zero_point_term_to_add_eV": {"r²SCAN+rVV10": -0.02}}, {"quantity": "desorption energy of what leaves", "definition": "The energy of the products apart less that of the path's end. It includes the surface's relaxation afterwards, and no barrier to it was searched for.", "eV": {"r²SCAN+rVV10": 0.81, "HSE06-D3(BJ)": 0.7, "rev-vdW-DF2": 0.73, "RPBE": 0.4, "ωB97M-V on a cluster": 0.65}, "agreement": "The slab's 3 methods with dispersion agree on the sign, and span 0.11 eV, or 14% of r²SCAN+rVV10's value. RPBE, without dispersion, has the same sign as r²SCAN+rVV10.", "zero_point_term_to_add_eV": {"r²SCAN+rVV10": -0.11}}], "rate_constants": {"about": "log₁₀ of rates in s⁻¹ over one saddle at one site, by harmonic transition-state theory. Each takes its method's energies, and r²SCAN+rVV10's quantum vibrations of the atoms that the zero-point terms cover, with those under 50 cm⁻¹ raised to that. The spread is that of the methods with dispersion. It isn't the whole error, since tunnelling, other paths, anharmonic motion and the other atoms' entropy are left out. None is given where a barrier is too low for the theory, or from a molecule that the method binds by under 3kT. They haven't been checked against measurements, and aren't rates of growth or etching.", "tables": [{"of": "From the gas over saddle 1. It's for a free site and an ideal gas at 1 Torr, and holds while adsorbed molecules mostly desorb again. None is given where they would mostly fill the site. The products lie above this saddle, so the whole step can be far slower.", "rates": [{"celsius": 100, "log10_per_second": {"r²SCAN+rVV10": 3.1, "HSE06-D3(BJ)": 1.7, "rev-vdW-DF2": 0.5, "RPBE": -14.8, "ωB97M-V on a cluster": 0.8}, "spread_in_decades": 2.6}, {"celsius": 200, "log10_per_second": {"r²SCAN+rVV10": 2.4, "HSE06-D3(BJ)": 1.2, "rev-vdW-DF2": 0.3, "RPBE": -11.8, "ωB97M-V on a cluster": 0.6}, "spread_in_decades": 2.1}, {"celsius": 300, "log10_per_second": {"r²SCAN+rVV10": 1.9, "HSE06-D3(BJ)": 1.0, "rev-vdW-DF2": 0.2, "RPBE": -9.8, "ωB97M-V on a cluster": 0.4}, "spread_in_decades": 1.7}, {"celsius": 400, "log10_per_second": {"r²SCAN+rVV10": 1.6, "HSE06-D3(BJ)": 0.8, "rev-vdW-DF2": 0.1, "RPBE": -8.3, "ωB97M-V on a cluster": 0.3}, "spread_in_decades": 1.5}]}, {"of": "From the adsorbed complex over saddle 1. The molecule can desorb instead, so this doesn't rank gases by how readily they react. The products lie above this saddle, so the whole step can be far slower.", "rates": [{"celsius": 100, "log10_per_second": {"r²SCAN+rVV10": 4.6, "HSE06-D3(BJ)": 3.7, "rev-vdW-DF2": 5.0, "RPBE": null, "ωB97M-V on a cluster": 2.4}, "spread_in_decades": 2.6}, {"celsius": 200, "log10_per_second": {"r²SCAN+rVV10": 6.2, "HSE06-D3(BJ)": 5.6, "rev-vdW-DF2": 6.5, "RPBE": null, "ωB97M-V on a cluster": 4.5}, "spread_in_decades": 2.0}, {"celsius": 300, "log10_per_second": {"r²SCAN+rVV10": 7.3, "HSE06-D3(BJ)": 6.7, "rev-vdW-DF2": 7.5, "RPBE": null, "ωB97M-V on a cluster": 5.9}, "spread_in_decades": 1.6}, {"celsius": 400, "log10_per_second": {"r²SCAN+rVV10": 8.0, "HSE06-D3(BJ)": 7.6, "rev-vdW-DF2": 8.3, "RPBE": null, "ωB97M-V on a cluster": 6.9}, "spread_in_decades": 1.4}]}, {"of": "Backwards from intermediate 2 over saddle 1. The molecule can desorb instead, so this doesn't rank gases by how readily they react. In RPBE another saddle or minimum gives a larger rise, so there the step is probably slower.", "rates": [{"celsius": 100, "log10_per_second": {"r²SCAN+rVV10": 7.8, "HSE06-D3(BJ)": 7.0, "rev-vdW-DF2": 8.4, "RPBE": null, "ωB97M-V on a cluster": 6.3}, "spread_in_decades": 2.1}, {"celsius": 200, "log10_per_second": {"r²SCAN+rVV10": 8.9, "HSE06-D3(BJ)": 8.3, "rev-vdW-DF2": 9.4, "RPBE": null, "ωB97M-V on a cluster": 7.7}, "spread_in_decades": 1.7}, {"celsius": 300, "log10_per_second": {"r²SCAN+rVV10": 9.6, "HSE06-D3(BJ)": 9.1, "rev-vdW-DF2": 10.0, "RPBE": null, "ωB97M-V on a cluster": 8.6}, "spread_in_decades": 1.4}, {"celsius": 400, "log10_per_second": {"r²SCAN+rVV10": 10.1, "HSE06-D3(BJ)": 9.6, "rev-vdW-DF2": 10.4, "RPBE": null, "ωB97M-V on a cluster": 9.2}, "spread_in_decades": 1.2}]}]}, "notes": ["Where two minima follow each other on the path, the saddle between them wasn't located. They can differ in conformation or in bonding.", "HSE06-D3(BJ)'s exact exchange is on VASP's coarser grid (PRECFOCK = Fast). "], "states": {"about": "All of these are r²SCAN+rVV10's, unless a key names another method. An atom's number is its place in the cell, and a bonded neighbour is any atom within about 1.3 times the sum of the covalent radii, which at a saddle can be a mere contact. Energies count from the surface before the step, with any arriving gas far away. An imaginary wavenumber is from DFT's curvature along a direction that the optimiser's model gave, so its size is roughly a lower limit. Stiff vibrations are the harmonic ones above 1300 cm⁻¹, of the atoms around the reacting bonds alone. A slab's gap and edges are those of the whole thin slab at its k-points, surface states and underside included, so they aren't the material's own. Where a molecule has no bound empty level, its LUMO is a state of its box. The dipole is the whole cell's, and is positive where its positive end is on top. Bader's charges are from VASP's smooth valence density, in basins that critic2 found, and in tests lay up to 0.23 e from those of our DFT code (about 6% of Si's, and 10% of H's). ", "in_order": [{"state": "the surface before the step", "is": "a minimum", "lengths_Å": {"N99–H107": 1.01, "H107–N111": 3.97}, "stiff_vibrations_per_cm": [1559, 1594, 3431, 3469, 3577, 3614], "bonded_neighbours_Å": {"N99": "H107 1.01, H103 1.02, Si75 1.71", "H107": "N99 1.01", "N111": "H119 1.01, H115 1.02, Si83 1.71"}, "bader_charges_e": {"N99": -1.69, "H107": 0.45, "N111": -1.69}, "gap_eV": {"r²SCAN+rVV10": 5.43, "HSE06-D3(BJ)": 6.05}, "band_edges_from_the_vacuum_eV": {"r²SCAN+rVV10": {"highest_filled": -5.93, "lowest_empty": -0.5}, "HSE06-D3(BJ)": {"highest_filled": -6.7, "lowest_empty": -0.64}}, "dipole_e_Å": 1.29}, {"state": "the arriving gas", "is": "a molecule of WF₆", "lengths_Å": {"W121–F122": 1.84}, "bonded_neighbours_Å": {"W121": "F122 1.84, F123 1.84, F126 1.84, F125 1.84, F124 1.84, F127 1.84", "F122": "W121 1.84"}, "bader_charges_e": {"W121": 3.44, "F122": -0.57}, "homo_lumo_gap_eV": {"r²SCAN+rVV10": 5.91, "HSE06-D3(BJ)": 7.31}}, {"state": "the adsorbed complex", "is": "a minimum off the path, the lowest that was found with the gas whole, which may lie at another site", "energy_eV": -0.93, "lengths_Å": {"W121–F122": 1.86, "W121–N99": 2.25, "W121–H103": 2.69}, "stiff_vibrations_per_cm": [1560, 1589, 3186, 3283, 3459, 3609], "bonded_neighbours_Å": {"N99": "H107 1.03, H103 1.04, Si75 1.78, W121 2.25", "H103": "N99 1.04", "W121": "F122 1.86, F123 1.86, F125 1.87, F126 1.88, F124 1.88, F127 1.89, N99 2.25", "F122": "W121 1.86"}, "bader_charges_e": {"N99": -1.61, "H103": 0.51, "W121": 3.35, "F122": -0.58, "sum over the atoms from the gas": -0.29}, "gap_eV": {"r²SCAN+rVV10": 2.64, "HSE06-D3(BJ)": 3.69}, "dipole_e_Å": 0.41}, {"state": "the path's start", "is": "a minimum", "energy_eV": -0.77, "lengths_Å": {"W121–N99": 2.25, "N99–H107": 1.03, "W121–F122": 1.88, "H107–F122": 2.25, "H107–N111": 2.36}}, {"state": "saddle 1", "is": "a saddle", "energy_eV": -0.25, "lengths_Å": {"W121–N99": 2.18, "N99–H107": 1.41, "W121–F122": 1.88, "H107–F122": 2.4, "H107–N111": 1.27}, "angles_deg": {"H107–N99–W121": 106, "F122–W121–N99": 76}, "imaginary_wavenumber_per_cm": 981, "stiff_vibrations_per_cm": [1555, 1587, 1645, 3158, 3431, 3497], "bonded_neighbours_Å": {"N99": "H103 1.02, Si75 1.75, W121 2.18", "H107": "N111 1.27", "N111": "H119 1.02, H115 1.04, H107 1.27, Si83 1.78", "W121": "F123 1.86, F125 1.87, F127 1.88, F122 1.88, F126 1.90, F124 1.91, N99 2.18", "F122": "W121 1.88"}, "bader_charges_e": {"N99": -1.63, "H107": 0.51, "N111": -1.61, "W121": 3.34, "F122": -0.63}, "gap_eV": {"r²SCAN+rVV10": 2.88, "HSE06-D3(BJ)": 3.95}, "dipole_e_Å": 0.28}, {"state": "intermediate 1", "is": "a minimum", "energy_eV": -0.64, "lengths_Å": {"W121–N99": 1.98, "N99–H107": 2.85, "W121–F122": 1.92, "H107–F122": 2.47, "H107–N111": 1.05}}, {"state": "intermediate 2", "is": "a minimum", "energy_eV": -0.72, "lengths_Å": {"W121–N99": 1.96, "N99–H107": 3.2, "W121–F122": 2.04, "H107–F122": 1.57, "H107–N111": 1.06}, "stiff_vibrations_per_cm": [1479, 1632, 1636, 2783, 3016, 3333, 3472], "bonded_neighbours_Å": {"N99": "H103 1.03, Si75 1.71, W121 1.96", "H107": "N111 1.06", "N111": "H119 1.02, H115 1.05, H107 1.06, Si83 1.80", "W121": "F124 1.87, F123 1.88, F125 1.89, F126 1.90, F127 1.92, F122 2.04, N99 1.96", "F122": "W121 2.04"}, "bader_charges_e": {"N99": -1.66, "H107": 0.58, "N111": -1.58, "W121": 3.31, "F122": -0.72}, "gap_eV": {"r²SCAN+rVV10": 3.6, "HSE06-D3(BJ)": 4.66}, "dipole_e_Å": -0.13}, {"state": "saddle 2", "is": "a saddle", "energy_eV": -0.3, "lengths_Å": {"W121–N99": 1.91, "N99–H107": 3.21, "W121–F122": 2.82, "H107–F122": 1.04, "H107–N111": 1.44}, "angles_deg": {"H107–N99–W121": 76, "F122–W121–N99": 71}, "stiff_vibrations_per_cm": [1313, 1594, 1996, 3182, 3347, 3500], "bonded_neighbours_Å": {"N99": "H103 1.04, Si75 1.74, W121 1.91", "H107": "F122 1.04", "N111": "H119 1.02, H115 1.03, Si83 1.74", "W121": "F125 1.86, F124 1.87, F126 1.87, F123 1.87, F127 1.88, N99 1.91", "F122": "H107 1.04"}, "bader_charges_e": {"N99": -1.63, "H107": 0.69, "N111": -1.62, "W121": 3.27, "F122": -0.8}, "gap_eV": {"r²SCAN+rVV10": 2.74, "HSE06-D3(BJ)": 3.78}, "dipole_e_Å": 0.22}, {"state": "the path's end", "is": "a minimum", "energy_eV": -0.49, "lengths_Å": {"W121–N99": 1.92, "N99–H107": 3.33, "W121–F122": 3.7, "H107–F122": 1.0, "H107–N111": 1.53}, "stiff_vibrations_per_cm": [1592, 2535, 3071, 3417, 3508], "bonded_neighbours_Å": {"N99": "H103 1.04, Si75 1.75, W121 1.92", "H107": "F122 1.00", "N111": "H119 1.02, H115 1.02, Si83 1.73", "W121": "F126 1.84, F125 1.85, F127 1.86, F124 1.87, F123 1.88, N99 1.92", "F122": "H107 1.00"}, "bader_charges_e": {"N99": -1.64, "H107": 0.72, "N111": -1.62, "W121": 3.29, "F122": -0.81}, "gap_eV": {"r²SCAN+rVV10": 2.35, "HSE06-D3(BJ)": 3.37}, "dipole_e_Å": 0.22}, {"state": "the surface after the step", "is": "a minimum", "lengths_Å": {"W121–N99": 1.91}, "stiff_vibrations_per_cm": [1571, 3090, 3515, 3626], "bonded_neighbours_Å": {"N99": "H103 1.04, Si75 1.75, W121 1.91", "N111": "H119 1.01, H115 1.01, Si83 1.69", "W121": "F125 1.84, F126 1.85, F127 1.87, F124 1.87, F123 1.89, N99 1.91"}, "bader_charges_e": {"N99": -1.63, "N111": -1.72, "W121": 3.29}, "gap_eV": {"r²SCAN+rVV10": 1.91, "HSE06-D3(BJ)": 2.93}, "band_edges_from_the_vacuum_eV": {"r²SCAN+rVV10": {"highest_filled": -6.38, "lowest_empty": -4.47}, "HSE06-D3(BJ)": {"highest_filled": -7.15, "lowest_empty": -4.22}}, "dipole_e_Å": 0.5}, {"state": "the leaving gas", "is": "a molecule of HF", "lengths_Å": {"H107–F122": 0.92}, "stiff_vibrations_per_cm": [4051], "bonded_neighbours_Å": {"H107": "F122 0.92", "F122": "H107 0.92"}, "bader_charges_e": {"H107": 0.77, "F122": -0.77}, "homo_lumo_gap_eV": {"r²SCAN+rVV10": 9.72, "HSE06-D3(BJ)": 10.73}}]}, "structures": {"about": "Positions in Å of the reacting groups and the atoms that hold them, with the vacuum along +z. The slab is periodic in its plane, so two bonded atoms may be printed a cell apart. The minima and saddles are r²SCAN+rVV10's.", "the path's start": "Si75 8.68 4.23 12.26; Si83 8.83 9.04 12.78; N99 8.78 5.07 13.84; H103 9.75 5.36 14.00; H107 8.28 5.97 13.80; N111 8.52 8.27 14.26; H115 7.56 8.26 14.58; H119 9.18 8.24 15.02; W121 8.15 4.15 15.80; F122 6.73 5.26 15.26; F123 8.80 3.76 17.50; F124 9.91 3.53 15.43; F125 7.75 2.80 14.59; F126 8.87 5.82 16.27; F127 6.69 3.36 16.65", "saddle 1": "Si75 8.68 4.34 12.34; Si83 8.78 8.97 12.64; N99 8.85 5.30 13.80; H103 9.85 5.46 13.92; H107 8.54 6.68 13.83; N111 8.39 7.92 14.03; H115 7.38 8.00 14.22; H119 8.88 8.08 14.91; W121 8.26 4.53 15.75; F122 6.91 5.77 15.33; F123 8.89 4.22 17.48; F124 9.95 3.71 15.44; F125 7.74 3.14 14.62; F126 9.17 6.15 16.13; F127 6.76 3.83 16.63", "saddle 2": "Si75 8.78 4.15 12.37; Si83 8.86 9.18 12.78; N99 9.14 4.50 14.03; H103 10.16 4.68 14.11; H107 9.39 7.55 14.97; N111 8.57 8.58 14.38; H115 7.62 8.20 14.44; H119 8.62 9.33 15.07; W121 8.26 4.54 15.73; F122 9.92 6.81 15.47; F123 7.96 5.10 17.49; F124 8.18 2.78 16.33; F125 6.72 3.90 14.91; F126 10.02 4.42 16.34; F127 7.36 6.15 15.39", "the path's end": "Si75 8.79 4.17 12.37; Si83 8.86 9.16 12.79; N99 9.10 4.61 14.03; H103 10.11 4.84 14.13; H107 9.79 7.72 14.99; N111 8.64 8.52 14.38; H115 7.78 7.96 14.46; H119 8.54 9.26 15.08; W121 8.26 4.33 15.74; F122 10.53 7.24 15.47; F123 7.54 4.01 17.45; F124 8.48 2.48 15.69; F125 6.63 4.08 14.90; F126 9.92 4.57 16.50; F127 7.76 6.11 16.03"}, "run_times": ["search for the step's paths with the learned potential PET-MAD and D3(BJ) (127 atoms): 8,780 s on 16 vCPUs (AMD EPYC).", "first guesses at the step's saddles with the learned potential PET-MAD and D3(BJ) (127 atoms): 958 s on 16 vCPUs (AMD EPYC).", "searches for saddles and their ends with a learned potential, and not DFT, 3 runs (127 atoms): 33 to 406 s each on one shared H100.", "relaxations with a learned potential, and not DFT, 2 runs (125 to 127 atoms): 33 to 44 s each on one shared H100.", "checks of the proposed structures with the learned potential PET-MAD and D3(BJ), 2 runs (127 atoms): 43 to 503 s each on 8 vCPUs (AMD EPYC).", "search for the lowest product with the learned potential PET-MAD and D3(BJ) (127 atoms): 522 s on 16 vCPUs (Intel Xeon).", "single points of a molecule or a capped cluster in HSE06-D3(BJ), ωB97M-V, r²SCAN+rVV10, in a triple-zeta basis, in PySCF, 3 runs (2 to 14 atoms): 10 to 69 s each on 8 vCPUs (AMD EPYC, Intel Xeon).", "single points of a molecule or a capped cluster in HSE06-D3(BJ), ωB97M-V, r²SCAN+rVV10, in a triple-zeta basis, in PySCF, 6 runs (19 to 21 atoms): 220 to 257 s each on 16 vCPUs (AMD EPYC)."]}